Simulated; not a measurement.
{"formula": "Ba2LaRhO6", "space_group": "Fm-3m", "property": "magnetic ordering temperature, exchange couplings and magnons", "method": {"name": "r²SCAN linear response, with a classical Monte Carlo", "program": "The DFT code and UppASD 6.0.2"}, "notes": ["These values belong to the calculated collinear order, which may well not be the real one, and another order would have others.", "The spins are turned slightly, with all the electrons free to relax, and the energy is mapped on E = −Σ J e·e over pairs of unit vectors, so a positive J favours parallel spins.", "The Curie–Weiss temperature is much rougher than an ordering temperature, and can have the wrong sign where couplings compete.", "A coupling's neighbours are the number of such pairs that an atom of its first site has, on average.", "The remaining notes are on the crystal's structure and ground state.", "Without a U, r²SCAN can turn an insulating oxide or halide with moments into a metal.", "r²SCAN can give a metal moments that are too large, or that the real one lacks, and can choose the wrong order."], "caution": "Some of these results are doubtful; see the notes after them.", "values": {"curie_temperature_K": 244, "mean_field_temperature_K": 312, "curie_weiss_temperature_K": 312, "model_keeps_the_order": true, "magnon_bandwidth_meV": 110, "spin_wave_stiffness_meV_Å2": 445, "exchange_stiffness_pJ_per_m": 2.3, "mean_spins_with_what_they_induce_μB": {"Rh": 2.0}, "chief_couplings": [{"pair": "Rh–Rh", "distance_Å": 6.05, "neighbours": 12, "J_meV": 7.1}, {"pair": "Rh–Rh", "distance_Å": 8.56, "neighbours": 6, "J_meV": -0.33}, {"pair": "Rh–Rh", "distance_Å": 10.48, "neighbours": 24, "J_meV": -0.1}]}, "structure": {"cell": {"a": 8.556}, "sites": [["Ba", "8c", 0.25, 0.25, 0.25], ["La", "4a", 0, 0, 0], ["Rh", "4b", 0.5, 0.5, 0.5], ["O", "24e", 0.272, 0, 0]], "relaxed_in": "r²SCAN", "starting_structure": "a calculated one from the Alexandria database"}, "ground_state": {"method": "r²SCAN", "program": "dft", "energy_above_hull_meV_per_atom": 0, "magnetic_order": "ferromagnetic"}, "notes_on_the_results": {"notes": ["An oxide or a halide without a gap is often a false metal, whose couplings can be far from the real crystal's.", "In this calculation it is a metal. The moment on O (0.13 μB) counts as induced, and not as a spin. Induced moments are by Hirshfeld's partitioning.", "All of one atom's couplings add up to: Rh +80.7 meV. The model fades them out between 12 and 24 Å, and each sum is of the faded ones, though the chief couplings are given whole.", "In the model this order is stable against every small turn, so no spiral, canting or other order lies lower.", "The magnons are from linear spin-wave theory without anisotropy. The higher magnons would be broadened by the electrons' spin flips.", "The response is on a k-mesh of 512 points, with a smearing of 0.1 eV.", "A metal's distant couplings converge slowly. In our test on 142 metals of up to 16 atoms, by the force theorem, a k-mesh 1.5 times as fine, with the couplings faded out by 36 Å, changed the mean-field temperature by a median 1%. It changed those stiffnesses and magnon speeds that we would give as values by a median 3%, and one in ten by over 14%, and it reversed the order's stability against small turns in 9 of the metals.", "The remaining notes are on the crystal's structure and ground state.", "The Rh ions lie on a symmetry axis and, by a rough count from the net moment, may have their d level partly filled. Uniform strains that split it led to no clearly lower state, but no run started from a Jahn–Teller distortion that alternates from ion to ion. So r²SCAN could have missed a gap that needs such a distortion, or an order of the orbitals or charges.", "The ground state leaves out spin–orbit coupling, which is strong on Rh, and can change or remove the moments, and with them the order and any gap."]}, "run_times": {"this_property": ["r²SCAN single point with exchange couplings (10 atoms, 8×8×8 k-mesh, spin-polarised): 2.7 min on 4 vCPUs (Intel Xeon).", "UppASD, classical Heisenberg Monte Carlo temperature scan with the model's ground state and spin waves (1 spin and 184 couplings per cell, supercells of some thousands of spins): 2.6 min on 2 vCPUs (AMD EPYC).", "Together these used 16 vCPU-minutes."]}}